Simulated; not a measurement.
{"formula": "RbAg2AsSe4", "space_group": "I222", "property": "relaxed structure and formation energy", "method": {"name": "r²SCAN+rVV10", "program": "dft"}, "notes": ["A learned potential took the relaxation's first steps, and DFT finished it. No distortion of lower symmetry was looked for, except any that an order of spins or orbitals brings, so the crystal may be unstable against one.", "The hull is built from a list of measured and predicted phases of these elements, in the same method. Most of those were relaxed by a learned potential and then loosely by DFT, which in a few left the potential's cell as it was.", "In our tests the cohesive energies of 22 transition metals missed by 0.4 eV per atom on average, and a compound carries its elements' errors in proportion.", "The formation energy is relative to bcc Rb, fcc Ag, grey As and trigonal Se.", "Our list of phases has no other structure of this formula, so none was compared.", "r²SCAN+rVV10 puts Cu's and Ag's filled d levels too high, so such a compound's gap is typically 0.6 to 1.1 eV too narrow, and can close."], "caution": "Some of these results are doubtful; see the notes after them.", "structure": {"cell": {"a": 6.932, "b": 7.406, "c": 8.528}, "sites": [["Rb", "2a", 0, 0, 0], ["Ag", "4j", 0, 0.5, 0.1819], ["As", "2c", 0, 0, 0.5], ["Se", "8k", 0.1918, 0.1882, 0.3448]], "relaxed_in": "r²SCAN+rVV10", "before_relaxation": {"source": "a calculated one from the Alexandria database", "space_group": "I222", "cell": {"a": 6.878, "b": 7.843, "c": 8.962}, "sites": [["Rb", "2a", 0, 0, 0], ["Ag", "4j", 0, 0.5, 0.1736], ["As", "2c", 0, 0, 0.5], ["Se", "8k", 0.1926, 0.18, 0.3463]]}}, "values": {"formation_energy_eV_per_atom": -0.4, "energy_above_hull_meV_per_atom": 21, "cohesive_energy_eV_per_atom": 3.03, "band_gap_eV": 0.13, "gap_is_direct": true, "least_direct_gap_eV": 0.13, "density_g_per_cm3": 5.25, "volume_Å3_per_atom": 27.36, "magnetic_order": "none", "dimensions_of_bonding": 3, "is_polar": false, "nearest_neighbours_Å": {"As–Se": 2.34, "Ag–Se": 2.56, "Rb–Se": 3.41}, "neighbours": {"Rb": "8 Se (4 at 3.41 and 4 at 3.52 Å) [RbSe₈ triangular dodecahedron]", "Ag": "4 Se (2 at 2.56 and 2 at 3.00 Å, the nearest two 170° apart) and 1 Ag at 3.10 Å [AgSe₄, with angles of 90, 95, 125 and 170°]", "As": "4 Se at 2.34 Å [AsSe₄ tetrahedron]", "Se": "1 As at 2.34 Å, 2 Ag at 2.56 and 3.00 Å and 2 Rb at 3.41 and 3.52 Å"}, "lowest_mixture_of_other_formulas": [{"formula": "Rb2AgAs3Se6", "space_group": "P2_1/c", "share_of_atoms": 0.5, "formation_energy_eV_per_atom": -0.543, "structure_is_from": "the Materials Project"}, {"formula": "AgSe2", "space_group": "Pa-3", "share_of_atoms": 0.25, "formation_energy_eV_per_atom": -0.088, "structure_is_by_analogy": true}, {"formula": "RbAg3Se2", "space_group": "C2/m", "share_of_atoms": 0.25, "formation_energy_eV_per_atom": -0.509, "structure_is_from": "the Materials Project"}], "energy_above_that_mixture_meV_per_atom": 21}, "notes_on_the_results": {"notes": ["With a gap as narrow as this crystal's, r²SCAN+rVV10 can put the wrong valley lowest, as it does in Ge.", "Through its 4 Se, Ag shares corners with 4 Ag (Ag–Se–Ag 138°) and 4 As. Through its 4 Se, As shares corners with 8 Ag. That count leaves out Rb.", "No moments survive from a start with parallel spins.", "The band gap is direct, at the zone-boundary point k = (0, 0, 1). Here k is in the reciprocal axes of the conventional cell."], "on_the_method": {"known_error": "On compounds with a large volume per atom in our tests, it missed measured formation enthalpies by 0.06 eV per atom and volumes by 1.7% on average. Its competing phases and elements may have used any of our builds. Put on one zero, their energies agreed within 0.13 meV per atom in nine of ten, but about one magnetic run in fifty ended in another state."}}, "run_times": {"relaxation_and_ground_state": ["The learned potential PET-MAD, first guess at the structure, which DFT may not use (8 atoms): 11 s on 4 vCPUs (AMD EPYC).", "r²SCAN+rVV10 single point, 5 runs (8 atoms): from 9 s (4×4×4 k-mesh, light settings) to 31 s (6×6×6 k-mesh) on 4 vCPUs (Intel Xeon), summing to 91 s.", "r²SCAN+rVV10 relaxation (8 atoms, 96 k-points, 7 steps): 17 s on 16 vCPUs (Intel Xeon).", "r²SCAN+rVV10 single point with band energies (8 atoms, 108 k-points, bands at 95 k-points): 12 s on 16 vCPUs (Intel Xeon).", "r²SCAN+rVV10 single point with band energies (8 atoms, 108 k-points, bands at 4 k-points): 27 s on 4 vCPUs (Intel Xeon).", "Together these used 16 vCPU-minutes."]}}